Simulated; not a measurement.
{"formula": "Na(BF4)2", "space_group": "C2/m", "property": "effective masses", "method": {"name": "r²SCAN+rVV10 without spin–orbit coupling or phonons, as the bare bands' conductivity masses, averaged over each edge's carriers at 300 K", "program": "The DFT code and BoltzTraP2 26.3.1"}, "notes": ["A carrier's mass is the harmonic mean over directions.", "The distance to the next band is the least at one k-point, among the states within 0.1 eV of the edge.", "A density-of-states mass is that of one band with both spins which would hold as many carriers.", "The moments are held in their order, which a real crystal may have lost at 300 K. Another order, even of nearly the same energy, can halve or double a heavy mass.", "Values are capped at 50 mₑ. A heavier mass is only rough, and the interpolation's noise can make it far too light.", "Coordinates of k are in the reciprocal axes of the conventional cell.", "The remaining notes are on the crystal's structure and ground state.", "Where the moments lie on non-metals, the gap in r²SCAN+rVV10 can be far narrower than a hybrid functional's.", "r²SCAN+rVV10 can choose the wrong magnetic order, or give one to a crystal that really has none."], "caution": "Some of these results are doubtful; see the notes after them.", "structure": {"cell": {"a": 7.059, "b": 7.386, "c": 5.47, "beta": 111.25}, "sites": [["Na", "2a", 0, 0, 0], ["B", "4i", 0.2549, 0, 0.6853], ["F", "4i", 0.2282, 0, 0.4235], ["F", "4i", 0.482, 0, 0.8118], ["F", "8j", 0.1836, 0.1528, 0.7656]], "relaxed_in": "r²SCAN+rVV10", "starting_structure": "a calculated one from the Alexandria database"}, "values": {"electron_mass_mₑ": "over 50", "electron_masses_by_direction_mₑ": {"at 6° from c": 26, "at 6° from the normal to the bc plane": "over 50", "along b": "over 50"}, "electron_density_of_states_mass_mₑ": 20, "effective_density_of_conduction_states_at_300_K_per_cm3": 2.2e+21, "conduction_bottom_at": "zone-boundary point k = (0, 1, 0)", "distance_to_the_next_conduction_band_of_its_spin_eV": "over 5", "distance_to_the_conduction_bottom_of_the_other_spin_eV": "over 5", "hole_mass_mₑ": 7.6, "hole_masses_by_direction_mₑ": {"along b": 2.8, "at 2° from a": 27, "at 2° from the normal to the ab plane": "over 50"}, "hole_density_of_states_mass_mₑ": 12, "effective_density_of_valence_states_at_300_K_per_cm3": 1.1e+21, "valence_top_at": "zone-boundary point k = (0, 0, 0.5)", "distance_to_the_next_valence_band_of_its_spin_eV": 0.14, "distance_to_the_valence_top_of_the_other_spin_eV": 0.03}, "ground_state": {"method": "r²SCAN+rVV10", "program": "dft", "energy_above_hull_meV_per_atom": 75, "magnetic_order": "ferromagnetic", "kind_of_order_is_decided_in_this_method": false}, "notes_on_the_results": {"notes": ["Electrons, whose edge lies at the zone-boundary point k = (0, 1, 0): 26.0 mₑ at 6° from c, 120 at 6° from the normal to the bc plane and 550 along b, with a harmonic mean of 62. Their density-of-states mass, that of one band with both spins which would hold as many carriers as all their valleys do, is 19.7 mₑ. At the edge's own wavevector, the next band of its spin lies 10.78 eV higher. Among the states within 0.1 eV of the edge, that vertical distance falls to about 8.05 eV. The other spin's edge lies about 8.03 eV higher.", "Holes, whose edge lies at the zone-boundary point k = (0, 0, 0.5): 2.83 mₑ along b, 26.8 at 2° from a and 420 at 2° from the normal to the ab plane, with a harmonic mean of 7.63. Their density-of-states mass, that of one band with both spins which would hold as many carriers as all their valleys do, is 12.1 mₑ. At the edge's own wavevector, the next band of its spin lies 0.34 eV lower. Among the states within 0.1 eV of the edge, that vertical distance falls to about 0.14 eV. The other spin's edge lies about 0.03 eV lower.", "HSE06 puts the conduction bottom near k = (0.5, 0, −0.5), so the electrons' masses may differ from these.", "The gap of these bands, 1.12 eV, is well under HSE06's, 2.81, so their edges may be other states than the real ones, or have other shapes.", "The remaining notes are on the crystal's structure and ground state.", "Started from a learned potential's guess instead, DFT relaxes the crystal into another form, with space group R-3m and 11.72 Å³ per atom, which is 11 meV per atom lower, and which the energy above the hull doesn't count.", "The magnetic order is undecided, since the lowest states are too close to rank with confidence."], "on_the_method": {"known_error": "We have no test on magnets or on bands as narrow as its electrons' and holes', whose masses depend strongly on the functional, and whose real carriers often hop as small polarons."}}, "run_times": {"this_property": ["r²SCAN+rVV10 single point with band energies, 5 runs (11 atoms, 288 k-points, spin-polarised): from 4 s (bands at 1 k-point) to 13 s (bands at 295 k-points) on 16 vCPUs, summing to 49 s.", "BoltzTraP2, band interpolation and Boltzmann transport (11 atoms, 10 bands, 369 irreducible k-points): 6 s on 4 vCPUs (AMD EPYC).", "Together these used 13 vCPU-minutes."]}}